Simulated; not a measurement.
{"property": "migration barrier of a dopant or an impurity", "host": "Y3Al5O12", "host_structure": "garnet", "guest": "Cl", "defect": "interstitial Cl", "charge": 1, "unpaired_electrons": 0, "choice_of_charge": "A rough first look in r²SCAN tried the charges +1 and −1. This one was taken as the lowest of those over part of the gap. It needn't be the stable one at a given Fermi level.", "definition": "The highest point of the lowest path that was found on which the guest can travel without end in at least one direction, counted from the defect's lowest form (a form is a relaxed local minimum), at a fixed charge and spin. As for diffusion in equilibrium, the path needn't pass through that form, though a guest that starts there has to get out of it first. The guest may take a host atom's site while that atom stays beside it (within 3.3 Å for the lowest form, unless the path has a lower one, and about 4.7 Å on the way, or 0.3 Å more in the larger cell). It leaves out the energy to form the defect, and any trapping at others.", "method": "Plane-wave PAW DFT in our DFT code, on the host's r²SCAN lattice, with the supercell fixed and all atoms free. Forms were relaxed from many starts and joined by climbing-image elastic bands, in r²SCAN at 420 eV, in 80 sites with one mean-value k-point. The search then went on from its low forms and hops in 320 sites with the Γ point. In all it took 205 relaxations and 170 bands in r²SCAN. r²SCAN's barrier is from single points on the deciding structures, at 520 eV with one mean-value k-point. HSE06's adds to each of those the change from r²SCAN to HSE06 in the 80-site cell, where both relaxed the forms and the bands. HSE06 had no search of its own. The barrier has no spin polarisation. Single points at 420 eV, with the searches' k-points, then tested the lowest form and the highest saddle against r²SCAN's triplet and, if that lay under 2.5 eV above, against a start with opposite spins. Warnings about magnetism can come from those. A charged cell has a uniform background, and no correction, which would nearly cancel in a barrier. There is no zero-point, thermal, spin–orbit or added dispersion term.", "known_errors": "Against measured barriers of interstitials, r²SCAN missed 13 in covalent semiconductors, mostly silicon, by 0.11 eV on average (at worst 0.75 too low); 5 of H, Li and He in TiO₂, SnO₂ and In₂O₃ by 0.42 eV on average (at worst 1.15 too low); and 10 loosely measured ones, most in nitrides, by 0.43 eV on average (at worst 1.15 too low). HSE06 did about as well. None was of a halogen or in HfO₂, ZrO₂ or Al₂O₃, and a measured barrier can include trapping or be along a harder direction. The search can miss a lower form or path. A second one, with other random starts and twice the effort, moved 3 of 97 barriers by over 0.1 eV. VASP, on the same structures, came within 0.02 eV of 18 r²SCAN barriers of closed-shell defects in hosts with a gap, on average, and 0.11 at worst.", "migration_barrier_eV": {"r2SCAN": 1.3, "HSE06": 1.22}, "r2SCAN_barrier_is_for_travel": "in all three dimensions", "directions": {"about": "These are r²SCAN's as relaxed, and those by extent count from form A. Directions and planes are in the conventional cell, and stand for their equivalents, which together may span more dimensions than one path does. All but the lowest had a lighter search, and so are upper bounds.", "r2SCAN_barriers_by_extent_of_travel_eV": {"in all three dimensions": 1.3}, "if_it_never_rests_on_a_host_site": {"r2SCAN_barrier_eV": 0.81, "from_a_form_whose_r2SCAN_energy_is_eV": 0.49, "which_is": "Cl between the sites, with a displaced Al atom 2.2 Å from it. Nearest to the guest are 1 O at 1.69 Å and 1 O at 2.06 Å."}}, "path": {"about": "Structures and energies here are r²SCAN's as relaxed, before the final single points, and energies count from form A. A letter stands for all of a form's copies by symmetry, and a hop may be taken either way. Up to five of the lowest forms are listed, with those on the path. Other atoms than those named may lie well off their sites.", "forms": {"A": {"r2SCAN_energy_eV": 0.0, "is": "Cl 0.3 Å from a site of O, with a displaced O atom 2.7 Å from it. Nearest to the guest are 2 Al at 2.18 to 2.34 Å, 2 Y at 2.66 to 2.71 Å and 1 O at 2.70 Å."}, "B": {"r2SCAN_energy_eV": 0.14, "is": "Cl 0.4 Å from a site of O, with a displaced O atom 2.7 Å from it. Nearest to the guest are 2 Al at 2.34 to 2.48 Å, 2 Y at 2.63 to 2.72 Å and 7 O at 2.71 to 2.88 Å."}, "C": {"r2SCAN_energy_eV": 0.22, "is": "Cl on a site of O, with a displaced O atom 3.0 Å from it. Nearest to the guest are 2 Al at 2.19 to 2.31 Å, 2 Y at 2.64 to 2.68 Å and 1 O at 2.70 Å."}, "D": {"r2SCAN_energy_eV": 0.24, "is": "Cl on a site of O, with a displaced O atom 3.0 Å from it. Nearest to the guest are 2 Al at 2.16 to 2.33 Å and 2 Y at 2.64 to 2.67 Å."}, "E": {"r2SCAN_energy_eV": 0.29, "is": "Cl on a site of O, with a displaced O atom 2.9 Å from it. Nearest to the guest are 2 Al at 2.17 to 2.32 Å and 2 Y at 2.63 to 2.65 Å."}, "F": {"r2SCAN_energy_eV": 0.49, "is": "Cl between the sites, with a displaced Al atom 2.2 Å from it. Nearest to the guest are 1 O at 1.69 Å and 1 O at 2.06 Å."}, "G": {"r2SCAN_energy_eV": 0.69, "is": "Cl between the sites. Nearest to the guest are 2 O at 1.82 Å."}, "H": {"r2SCAN_energy_eV": 0.85, "is": "Cl 0.9 Å from a site of Al, with a displaced Al atom 2.4 Å from it. Nearest to the guest are 2 O at 1.79 to 1.89 Å."}, "I": {"r2SCAN_energy_eV": 0.91, "is": "Cl between the sites, with a displaced Al atom 2.2 Å from it. Nearest to the guest are 1 O at 1.70 Å and 1 O at 2.01 Å."}}, "hops": [{"hop": 1, "between": ["G", "F"], "largest_moves": "Cl by 1.3 Å and Al by 1.0 Å", "r2SCAN_energies_along_it_eV": [0.69, 0.9, 1.04, 0.88, 0.62, 0.49]}, {"hop": 2, "between": ["I", "F"], "largest_moves": "Cl by 1.2 Å", "r2SCAN_energies_along_it_eV": [0.91, 1.02, 1.03, 1.3, 0.73, 0.49], "is_the_highest": true}, {"hop": 3, "between": ["I", "H"], "largest_moves": "Al by 0.8 Å and O by 0.7 Å", "r2SCAN_energies_along_it_eV": [0.91, 0.99, 1.13, 0.98, 0.85]}, {"hop": 4, "between": ["H", "F"], "largest_moves": "Al by 0.7 Å and O by 0.7 Å", "r2SCAN_energies_along_it_eV": [0.85, 1.06, 0.89, 0.56, 0.49]}], "a_sequence_of_hops_that_repeats": [1, 1, 2, 3, 4, 2, 3, 4], "at_the_highest_saddle": "Nearest to the guest are 1 O at 1.63 Å.", "r2SCAN_top_of_the_lowest_path_found_that_passes_through_A_as_relaxed_eV": 1.78}, "r2SCAN_as_relaxed_by_sites_in_the_supercell_eV": {"80": 1.27, "320": 1.3, "80, for the larger cell's form and saddle": 1.27}, "structures": {"about": "The cells are the host's r²SCAN ones. The atoms are those within 4.5 Å of the guest, in Å from it, as r²SCAN relaxed them. The saddle needn't lie beside the lowest form.", "space_group": "Ia-3d (230)", "conventional_cell_ang": [[12.009, 0.0, 0.0], [0.0, 12.009, 0.0], [0.0, 0.0, 12.009]], "supercell_ang": [[12.009, 12.009, 0.0], [12.009, -12.009, 0.0], [-12.009, 0.0, -12.009]], "lowest_form": ["Cl 0.00 0.00 0.00", "Al 1.61 -0.96 1.10", "Al -2.08 -0.82 -0.70", "Y 1.27 -0.79 -2.20", "O -1.26 2.10 1.16", "Y -0.37 2.54 -0.87", "O -2.23 1.02 -1.28", "O -2.55 -0.44 1.16", "O 2.47 -1.43 -0.30", "O -0.46 1.66 2.32", "O 1.97 0.42 2.11", "O -1.26 -1.12 -2.38", "O 1.53 1.65 -1.88", "O -1.51 -2.53 -0.04", "O 0.64 -2.00 2.07", "Al -1.98 0.69 2.41", "O 1.46 2.79 0.60", "Al 2.64 2.21 -0.61", "Al 1.33 2.27 2.45", "O 0.80 -3.13 -1.84", "Y -1.86 -2.29 2.38", "Al -0.34 -3.74 -0.63", "O -1.31 -0.45 3.60", "O 3.79 1.00 -0.03", "O 0.56 0.44 -4.00", "Al -3.36 2.24 -0.66", "O -3.74 -1.41 -1.02", "O -0.63 2.64 -3.12", "Y -1.85 0.74 -3.65", "Y 1.15 -0.75 3.96", "O -2.31 3.57 -0.26", "O 3.58 -0.40 -2.43", "Al 4.23 -0.77 -0.64", "O 0.81 -4.34 0.58", "Al 1.19 2.24 -3.67"], "highest_saddle": ["Cl 0.00 0.00 0.00", "O -1.47 0.43 0.54", "Al 0.53 -1.12 -1.91", "O 1.46 -1.74 -0.49", "O 1.39 0.45 -2.00", "O 1.02 2.32 0.82", "O 0.31 0.03 2.71", "Al -1.56 -0.38 2.25", "Al 1.56 1.13 2.04", "O -1.15 -1.12 -2.32", "O -0.85 -2.13 1.67", "O 2.77 -0.01 1.42", "Y -2.94 -0.41 -1.06", "Y 1.57 -1.88 2.00", "Y -1.50 2.76 0.56", "Al 1.62 2.74 -0.96", "Y 3.18 -0.37 -0.98", "O -0.18 3.15 -1.33", "O -2.62 2.00 -1.36", "O -2.13 1.45 2.54", "Al -1.40 -3.36 0.51", "O -3.26 -0.77 1.53", "Al -1.39 2.57 -2.49", "O -2.65 -2.77 -0.61", "O 3.34 2.00 -0.63", "O -0.83 1.36 -3.65", "O -0.18 -3.93 -0.67", "Al 1.72 -3.49 -0.94", "O 0.98 -2.74 -2.79", "Al -1.46 -0.41 -4.07", "O -1.81 -1.04 3.92", "O 2.23 -3.80 0.82"]}, "warnings_in_any_run_including_those_set_aside": {"cutoff_below_recommended": "The cutoff of 420 eV is below the recommended 500 eV.", "changed_orbitals": "An atom's p, d or f electrons moved to other orbitals or atoms between two SCF runs.", "neb_end_point": "The last end point is at least 0.309 eV higher than another geometry on the same side of the energy maximum, so the barrier from this end point is underestimated.", "lost_moment": "An atom or the cell lost its initial magnetic moment."}, "run_times": ["a first look at one charge, with several r²SCAN relaxations side by side, in our DFT code (81 atoms): 120 s on 16 vCPUs (AMD EPYC).", "a stretch of the search, which is many r²SCAN relaxations and elastic bands, in our DFT code, 4 runs (81 to 321 atoms): 3,196 to 6,307 s each on 16 vCPUs (AMD EPYC).", "r²SCAN single point, in our DFT code, 2 runs (81 atoms): 13 to 14 s each on 16 vCPUs (AMD EPYC).", "r²SCAN single point, at the higher cutoff and on the finer mesh, in our DFT code, 5 runs (321 atoms): 82 to 99 s each on 16 vCPUs (AMD EPYC).", "relaxations in r²SCAN and then in HSE06, in our DFT code, 2 runs (81 atoms): 57 to 73 s each on 16 vCPUs (AMD EPYC).", "elastic bands in r²SCAN and then in HSE06, with their ends' relaxations, in our DFT code, 3 runs (81 atoms): 265 to 302 s each on 16 vCPUs (AMD EPYC).", "HSE06 single point, in our DFT code (81 atoms): 33 s on 16 vCPUs (AMD EPYC).", "r²SCAN single points that test a closed shell against spin-polarised states, in our DFT code, 3 runs (81 to 321 atoms): 36 to 176 s each on 16 vCPUs (AMD EPYC)."]}